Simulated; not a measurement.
{"formula": "Sr2MnRh3Ge4", "space_group": "P-4m2", "property": "orbital make-up of the electronic states", "method": {"name": "r²SCAN, with Löwdin's projections of the states", "program": "our DFT code", "known_error": "In our tests on 61 crystals, our DFT code and VASP agreed within 0.05 eV on a centre and 1 point on a share nine times in ten, but another choice of orbitals often changes a share by 10 to 60% of itself, and typically moves a centre by 0.1 eV, or by 0.3 for an early metal's d and 0.7 for a metal's p."}, "notes": ["Our DFT code projects the states on free atoms' orbitals, made orthogonal by Löwdin's method, and our own script averages over energy, so counts and shares are approximate.", "A shell's centre is the mean energy of the middle 80% of its filled states, over all its element's atoms, and its marks are the means around their 10% and 90% points. Its count includes its share of the bonds, so a formally empty shell has one too.", "Energies are from the Fermi level, and states are counted down to −12 eV, or −17 for Ge 4s and Ge 4p. A shell may have gaps between its marks, so its centre is a mean and needn't be a level. Weight in a distant band can pull a mark far out, and the centre too.", "Densities of states are of both spins, and are converged to about 5%, except beside narrow peaks and in dips. Those at the Fermi level are averaged over about 0.1 eV, so beside a steep edge they take in its tail.", "The rest of the states lies in shells that aren't named, such as most elements' outer s, or in no orbital, as between the atoms. Most metals' empty p shells aren't projected on, so their neighbours' counts and shares take in part of that weight.", "The empty d shell of Sr is projected on for the shares, and not for the counts.", "The d shell of Sr is wide enough to take in part of the neighbours' states, so its weight at the Fermi level can be too high.", "The remaining notes are on the crystal's structure and ground state.", "r²SCAN can give a metal moments that are too large, or that the real one lacks, and can choose the wrong order."], "caution": "The crystal's structure or ground state is in some doubt; see the notes after the results.", "structure": {"cell": {"a": 4.29, "c": 10.38}, "sites": [["Sr", "2g", 0, 0.5, 0.2532], ["Mn", "1a", 0, 0, 0], ["Rh", "1b", 0.5, 0.5, 0], ["Rh", "2g", 0, 0.5, 0.6213], ["Ge", "1c", 0.5, 0.5, 0.5], ["Ge", "1d", 0, 0, 0.5], ["Ge", "2g", 0, 0.5, 0.8699]], "relaxed_in": "r²SCAN", "starting_structure": "a calculated one from the Alexandria database"}, "values": {"filled_shells": {"Mn 3d": {"electrons_per_atom": 5.6, "centre_eV": -3.05, "lower_mark_eV": -4.2, "upper_mark_eV": -1.1}, "Rh 4d": {"electrons_per_atom": 8.5, "centre_eV": -2.61, "lower_mark_eV": -4.5, "upper_mark_eV": -1.0}, "Ge 4s": {"electrons_per_atom": 1.5, "centre_eV": -8.92, "lower_mark_eV": -10.3, "upper_mark_eV": -4.3}, "Ge 4p": {"electrons_per_atom": 3.0, "centre_eV": -3.11, "lower_mark_eV": -5.3, "upper_mark_eV": -0.6}}, "states_at_the_fermi_level_per_eV_per_atom": 0.66, "mean_states_per_eV_per_atom_in_ranges_from_the_fermi_level": {"−1.5 to 0 eV": 0.58, "−0.3 to 0 eV": 0.61, "0 to 0.3 eV": 0.59, "0 to 1.5 eV": 0.51}, "shares_at_the_fermi_level_percent": {"Rh 4d": 36, "Ge 4p": 31, "Sr 4d": 13, "Mn 3d": 10, "Ge 4s": 3, "the rest": 6}, "states_at_the_fermi_level_per_eV_per_atom_of_its_element": {"Sr 4d": 0.43, "Mn 3d": 0.68, "Rh 4d": 0.79, "Ge 4s": 0.053, "Ge 4p": 0.52}}, "ground_state": {"method": "r²SCAN", "program": "our DFT code", "energy_above_hull_meV_per_atom": 131, "magnetic_order": "ferromagnetic", "kind_of_order_is_decided_in_this_method": false}, "notes_on_the_results": {"notes": ["Within 1.5 eV of the Fermi level the density of states, per eV and atom and averaged over about 0.1 eV, is highest (0.66) at −0.05 eV. Within 1.5 eV of the Fermi level it is lowest (0.41) at +1.05 eV.", "The remaining notes are on the crystal's structure and ground state.", "The magnetic order is undecided, since the lowest states are too close to rank with confidence."]}, "run_times": {"this_property": ["Our DFT code, r²SCAN single point with density of states, 2 runs (10 atoms, 256 k-points, 1,575-point k-mesh for the density of states, spin-polarised): 54 s to 2.1 min each on 16 vCPUs.", "Of these, the runs added for the analysis of the shells (methods run: r²SCAN) used 14 vCPU-minutes.", "Of these, the runs added for the analysis of the Fermi level (methods run: r²SCAN) used 34 vCPU-minutes.", "A calculation may also rest on runs that weren't added for it."]}}